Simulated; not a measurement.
{"formula": "CdZnGe2P4", "space_group": "I-4", "property": "surface energy and band edges", "of": {"face": "(1 0 0)", "termination": "2 P, with CdZnGe2 at 1.31 Å beneath it as cut"}, "method": {"name": "r²SCAN on a slab, with HSE06 for the band edges that are marked so", "program": "dft", "known_error": "In our tests on ten faces, ionisation energies were on average 0.4 eV off in HSE06 and 0.8 in r²SCAN, and up to 1.1 and 1.7 too low (MgO), and seven faces' affinities 0.3 and 0.4 eV off on average, and up to 0.9 and 1.2; the surface energy is untested."}, "notes": ["The band edges are the crystal's own, and leave out the face's states in the gap.", "The cut parts a slightly buckled plane of atoms, and a face that ends in the whole plane can have very different values.", "The cut breaks 6.6 Cd–P (2.53 Å), 3.3 Ge–P (2.35 Å) and 3.3 Zn–P (2.39 Å) bonds per nm², for the two new faces together.", "The slab is bare and stoichiometric. A learned potential (PET-OMat) chose its cut and starting positions, from which r²SCAN relaxed it, with its middle held. A reconstruction may have been missed.", "The remaining notes are on the crystal's structure and ground state.", "The gap in r²SCAN is typically 20 to 30% too narrow, by our tests."], "caution": "Some of these results are doubtful; see the notes after them.", "structure": {"cell": {"a": 5.594, "c": 10.817}, "sites": [["Cd", "2a", 0, 0, 0], ["Zn", "2c", 0, 0.5, 0.25], ["Ge", "2b", 0, 0, 0.5], ["Ge", "2d", 0, 0.5, 0.75], ["P", "8g", 0.2311, 0.2379, 0.6302]], "relaxed_in": "r²SCAN", "starting_structure": "a calculated one from the Open Quantum Materials Database", "slab": {"atoms": 48, "thickness_A": 16.8, "surface_cell": {"a": 5.59, "b": 10.82, "gamma": 90.0}}}, "values": {"surface_energy_J_per_m2": 0.81, "ionisation_energy_eV": 5.32, "electron_affinity_eV": 3.96, "ionisation_energy_hse06_eV": 5.56, "electron_affinity_hse06_eV": 3.72, "gap_at_face_eV": 1.25, "filled_surface_states_above_valence_top_eV": 0.11, "tensile_surface_stress_averaged_over_directions_N_per_m": 1.2, "outer_atoms_move_out_from_slab_middle_A": {"P": -0.04}}, "ground_state": {"method": "r²SCAN", "program": "dft", "energy_above_hull_meV_per_atom": 12, "magnetic_order": "none"}, "notes_on_the_results": {"notes": ["Relaxing forms new P–P bonds of 2.26 Å.", "It moves P atoms by up to 1.0 Å, so the values are of a face that has rearranged, and may no longer end as it was cut."]}, "run_times": {"this_property": ["The learned potential PET-OMat, first guess at the structure, which DFT may not use (8 atoms): 10 s on 4 vCPUs (AMD EPYC).", "The learned potential PET-OMat, screening and relaxations of candidate slabs, 3 runs (at most 128 atoms): from 64 s (1 face) to 3.6 min (14 faces) on 16 vCPUs, summing to 5.8 min.", "r²SCAN relaxation in a fixed cell, 6 runs (cell with vacuum): from 18 s (32 atoms, 6 k-points, 6 steps) to 80 s (64 atoms, 8 k-points, 5 steps) on 16 vCPUs (AMD EPYC), summing to 4.6 min.", "r²SCAN single point, 8 runs: from 6 s (8 atoms, 63 k-points) to 49 s (32 atoms, 6 k-points, cell with vacuum) on 4 vCPUs (AMD EPYC), summing to 3.4 min.", "r²SCAN single point, 11 runs: from 18 s (32 atoms, 16 k-points, cell with vacuum) to 94 s (64 atoms, 18 k-points, cell with vacuum) on 16 vCPUs (AMD EPYC), summing to 7.4 min.", "r²SCAN single point with band energies, 3 runs (cell with vacuum): from 53 s (40 atoms, 9 k-points, bands at 20 k-points) to 3.0 min (64 atoms, 18 k-points, bands at 22 k-points) on 16 vCPUs (AMD EPYC), summing to 5.0 min.", "r²SCAN single point with band energies, 2 runs (8 atoms, bands at 1 k-point): 10 s (4×4×4 k-mesh) and 12 s (5×5×5 k-mesh) on 4 vCPUs (AMD EPYC).", "HSE06 single point with band energies (8 atoms, 5×5×5 k-mesh, bands at 2 k-points): 27 s on 16 vCPUs (AMD EPYC).", "HSE06 single point, 3 runs (cell with vacuum): from 2.4 min (24 atoms, 4 k-points) to 29 min (48 atoms, 6 k-points) on 16 vCPUs (AMD EPYC), summing to 42 min.", "Together these used 18 vCPU-hours.", "These runs were for 4 cuts of its faces together."]}}